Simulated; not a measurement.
{"formula": "Sr2CaSn5", "space_group": "Cmcm", "property": "surface energy and work function", "of": {"face": "(1 1 0)", "termination": "Sn, with Sn at 0.33 Å and 2 Sr at 1.07 Å beneath it as cut"}, "method": {"name": "r²SCAN on a slab", "program": "dft", "known_error": "In our r²SCAN tests, work functions were 0.2 eV too low on average and up to 0.7 (37 faces of 16 crystals), and five elements' mean surface energies within 21% of measurement; compounds' are untested."}, "notes": ["The surface stress is rough: in our test on one face of a metal, it went from 0.8 to 1.9 N/m with the mesh and the thickness.", "The cut breaks 16.4 Sr–Sn (3.45 to 3.65 Å) and 5.5 Ca–Sn (3.33 to 3.41 Å) bonds per nm², for the two new faces together.", "The slab is bare and stoichiometric. A learned potential (PET-OMat) chose its cut and starting positions, from which r²SCAN relaxed it. A reconstruction may have been missed, and no other thickness was tried.", "The values leave out spin–orbit coupling."], "structure": {"cell": {"a": 10.621, "b": 8.553, "c": 10.745}, "sites": [["Sr", "8e", 0.2018, 0, 0], ["Ca", "4c", 0, 0.3486, 0.25], ["Sn", "4c", 0, 0.959, 0.25], ["Sn", "8f", 0, 0.3174, 0.5499], ["Sn", "8g", 0.1988, 0.7107, 0.25]], "relaxed_in": "r²SCAN", "starting_structure": "a calculated one from the Materials Project", "slab": {"atoms": 32, "thickness_A": 13.3, "surface_cell": {"a": 6.82, "b": 10.75, "gamma": 90.0}}}, "values": {"surface_energy_J_per_m2": 0.51, "work_function_eV": 3.25, "tensile_surface_stress_averaged_over_directions_N_per_m": 0.2, "outer_atoms_move_out_from_slab_middle_A": {"Sn": 0.17}}, "ground_state": {"method": "r²SCAN", "program": "dft", "energy_above_hull_meV_per_atom": 36, "magnetic_order": "none"}, "run_times": {"this_property": ["The learned potential PET-OMat, first guess at the structure, which DFT may not use (16 atoms): 10 s on 4 vCPUs (AMD EPYC).", "The learned potential PET-OMat, screening and relaxations of candidate slabs, 3 runs (at most 112 atoms): from 56 s (1 face) to 4.5 min (14 faces) on 16 vCPUs, summing to 6.7 min.", "r²SCAN relaxation in a fixed cell, 5 runs (cell with vacuum): from 32 s (16 atoms, 36 k-points, 5 steps) to 4.1 min (32 atoms, 24 k-points, 8 steps) on 16 vCPUs, summing to 9.4 min.", "r²SCAN single point, 8 runs: from 34 s (16 atoms, 64 k-points, cell with vacuum) to 2.4 min (32 atoms, 42 k-points, cell with vacuum) on 16 vCPUs, summing to 13 min.", "r²SCAN single point (16 atoms, 448 k-points): 60 s on 4 vCPUs (Intel Xeon 6975P-C).", "r²SCAN single point with band energies (16 atoms, 64 k-points, bands at 13 k-points, cell with vacuum): 55 s on 16 vCPUs (Intel Xeon).", "Together these used 8.0 vCPU-hours.", "These runs were for 5 cuts of its faces together."]}}